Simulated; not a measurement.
{"formula": "Ti2Co2Pt", "space_group": "Cmcm", "property": "Bader charges", "method": {"name": "r²SCAN, with Bader's analysis of the density", "program": "our DFT code", "known_error": "In our tests on over 100 crystals, our DFT code's and VASP's mean charges of an element differed by 0.01 e in the median, and by about 0.3 e at most, in perchlorates, where our DFT code's match a calculation with all the electrons."}, "notes": ["A Bader charge is not an oxidation state: in a salt it's usually smaller, and in an alloy it also counts how the atoms share the space.", "Our own script averages the atoms' charges, and gives any maximum of the density on a bond between two like atoms of a non-metal or metalloid to those atoms.", "Electrons between the atoms, as in an electride, count as an atom's unless the density has a maximum there.", "The values leave out spin–orbit coupling.", "The remaining notes are on the crystal's structure and ground state.", "r²SCAN puts the magnetic metals Cr, Fe and Co too low in energy beside many of their compounds, so one that has been made can seem unstable, most of all where that element is among its competing phases.", "r²SCAN can give a metal moments that are too large, or that the real one lacks, and can choose the wrong order."], "structure": {"cell": {"a": 13.657, "b": 4.575, "c": 4.343}, "sites": [["Ti", "8g", 0.1171, 0.2194, 0.25], ["Co", "8g", 0.2054, 0.6743, 0.25], ["Pt", "4c", 0, 0.7169, 0.25]], "relaxed_in": "r²SCAN", "starting_structure": "a calculated one, made by putting other elements into a structure from the Materials Project or the Crystallography Open Database and relaxing it with the learned potential PET-OMat"}, "values": {"mean_charges_e": {"Ti": 1.41, "Co": -0.64, "Pt": -1.55}, "mean_basin_volumes_Å3": {"Ti": 9.5, "Co": 13.6, "Pt": 21.8}}, "ground_state": {"method": "r²SCAN", "program": "our DFT code", "energy_above_hull_meV_per_atom": 54, "magnetic_order": "antiferromagnetic"}, "run_times": {"this_property": ["Our DFT code, r²SCAN single point with Bader charges (20 atoms, 324 k-points, spin-polarised): 56 s on 16 vCPUs (Intel Xeon)."]}}